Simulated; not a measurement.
{"formula": "K4As2O5", "space_group": "Cm", "property": "orbital make-up of the electronic states", "method": {"name": "r²SCAN, with Löwdin's projections of the states", "program": "our DFT code", "known_error": "In our tests on 61 crystals, our DFT code and VASP agreed within 0.05 eV on a centre and 1 point on a share nine times in ten, but another choice of orbitals often changes a share by 10 to 60% of itself, and typically moves a centre by 0.1 eV, or by 0.3 for an early metal's d and 0.7 for a metal's p."}, "notes": ["Our DFT code projects the states on free atoms' orbitals, made orthogonal by Löwdin's method, and our own script averages over energy, so counts and shares are approximate.", "A shell's centre is the mean energy of the middle 80% of its filled states, over all its element's atoms, and its marks are the means around their 10% and 90% points. Its count includes its share of the bonds, so a formally empty shell has one too.", "What a shell has below the lowest energy that is counted, as in the 2s bands of N, O and F, is left out, so its count can be short.", "Energies are from the valence-band top, and states are counted down to −12 eV, or −17 for K 3p and As 4s. A shell may have gaps between its marks, so its centre is a mean and needn't be a level. Weight in a distant band can pull a mark far out, and the centre too.", "The shares of the highest filled and the lowest empty state are means over any states that are degenerate with them. Those within 0.3 eV can differ, since a flatter band nearby can outweigh that state.", "The remaining notes are on the crystal's structure and ground state.", "The gap in r²SCAN is typically 20 to 30% too narrow, by our tests."], "caution": "Some of these results are doubtful; see the notes after them.", "structure": {"cell": {"a": 9.324, "b": 6.254, "c": 7.38, "beta": 99.43}, "sites": [["K", "2a", 0, 0, 0], ["K", "2a", 0.0097, 0, 0.508], ["K", "2a", 0.3332, 0, 0.3473], ["K", "2a", 0.6633, 0, 0.641], ["As", "2a", 0.3703, 0, 0.8386], ["As", "2a", 0.6636, 0, 0.1904], ["O", "2a", 0.5651, 0, 0.9549], ["O", "4b", 0.0885, 0.2827, 0.2866], ["O", "4b", 0.3835, 0.2161, 0.6962]], "relaxed_in": "r²SCAN", "starting_structure": "a calculated one from the Open Quantum Materials Database"}, "values": {"filled_shells": {"K 3p": {"electrons_per_atom": 6.0, "centre_eV": -12.82, "lower_mark_eV": -13.1, "upper_mark_eV": -12.5}, "As 4s": {"electrons_per_atom": 1.2, "centre_eV": -7.19, "lower_mark_eV": -9.7, "upper_mark_eV": -0.4}, "As 4p": {"electrons_per_atom": 1.9, "centre_eV": -3.55, "lower_mark_eV": -5.7, "upper_mark_eV": -0.4}, "O 2p": {"electrons_per_atom": 5.1, "centre_eV": -2.4, "lower_mark_eV": -5.5, "upper_mark_eV": -0.8}}, "shares_within_0.3_eV_of_the_valence_band_top_percent": {"O 2p": 61, "As 4p": 20, "As 4s": 12, "the rest": 8}, "shares_within_0.3_eV_of_the_conduction_band_bottom_percent": {"As 4p": 41, "O 2p": 17, "As 4s": 1, "the rest": 41}, "shares_of_the_highest_filled_state_percent": {"O 2p": 62, "As 4p": 20, "As 4s": 12, "the rest": 6}, "shares_of_the_lowest_empty_state_percent": {"As 4p": 39, "O 2p": 14, "As 4s": 1, "the rest": 46}}, "ground_state": {"method": "r²SCAN", "program": "our DFT code", "energy_above_hull_meV_per_atom": 26, "magnetic_order": "none"}, "notes_on_the_results": {"notes": ["The highest energy at which K 3p holds most of the states is −12.45 eV, and the next band begins 2.70 eV above that.", "The rest of the states lies in shells that aren't named, such as most elements' outer s, or in no orbital, as between the atoms. At the conduction-band bottom it is so large that the named shells are a poor description. Most metals' empty p shells aren't projected on, so their neighbours' counts and shares take in part of that weight.", "The remaining notes are on the crystal's structure and ground state.", "Learned potentials relaxed some other structures of this formula and put them higher, and DFT didn't calculate them, so one may still be lower."]}, "run_times": {"this_property": ["Our DFT code, r²SCAN single point with density of states (11 atoms, 100 k-points, 968-point k-mesh for the density of states): 57 s on 16 vCPUs (Intel Xeon)."]}}